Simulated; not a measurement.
{"material": "amorphous SiO₂/largely crystalline HfO₂ with an oxide layer of 75% Sc and 25% In", "family": "dipole layers between amorphous silica and largely crystalline hafnia", "design": {"dopant": "Sc", "codopant": "In", "share": 25}, "added_cations_1e14_per_cm2": {"In": 1.81, "Sc": 5.44}, "method": "Learned potentials made this structure. NEP89 quenched the two films, and PET-MAD relaxed them, and then, with every mass set to 25 u, melted the middle of the stack at 5000 K, held it at 3200 K for 4.5 ps, cooled it to 1400 K in 9 ps and then to 100 K, and relaxed it. r²SCAN at 500 eV (PAW, Γ point, dipole correction) then relaxed it for up to 12 steps, towards 0.12 eV/Å. Atoms tagged 0 stayed where the potentials put them, and those tagged 2 moved as one body. The undoped stacks' and crystalline oxides' values were calculated beforehand in the DFT code, with the same PAW files. A threshold shift is the vacuum step of a blank, which is the same stack with a layer of HfO₂, less this stack's.", "check_against_measurements": "This method missed its check: for six elements, differences between mean shifts were 0.32 V off, where 0.25 was allowed and predicting no change gives 0.44. That supports a large change's direction, and not its size. The other quantities are unchecked. No measured shift was compared for In. Measured with Sc alone, in other stacks: −0.05 V for a whole film of its oxide, with fixed charge taken out (Adachi et al., ECS Transactions 11(4), 157, 2007).", "limits": "There is no silicon channel, gate metal or fixed charge, and the layer was put at the interface by hand. The potentials have no explicit long-range electrostatics. PET-MAD's energies favour large dipoles more than r²SCAN's do, so it probably exaggerates differences between layers. The slab's free faces can set its gap. The melt's height is fixed by an assumed volume for each oxide, which the added thickness mostly repeats.", "note": "This is one small glass. Its step scatters from glass to glass by 0.6 to 1.2 V, depending on the layer, so only the mean of many is a prediction. A state's shares are as the DFT code divides it among the atoms, and another division would give other shares.", "zero_of_the_shifts": "The blank only adds HfO₂ to HfO₂, which should shift nothing, yet its vacuum step lies 0.26 ± 0.05 V from that of the stack with no layer, for an unknown cause. So the zero of these shifts is unsure by about that much, and those from the blank were mostly more negative than the measured ones. This layer's mean shift is negative from the blank and positive from the stack with no layer, so the calculation doesn't show which way it moves a threshold.", "threshold_shift_of_all_cells_V": {"mean": -0.006, "standard_error": 0.071, "cells": 124, "mean_from_the_stack_with_no_layer": 0.261}, "r2SCAN": {"vacuum_step_hafnia_less_silica_eV": -1.982, "slab_gap_eV": 3.612, "highest_filled_state_shares": {"O": 0.94, "Si": 0.04, "Hf": 0.0, "Sc": 0.02, "In": 0.0}, "lowest_empty_state_shares": {"O": 0.5, "Si": 0.01, "Hf": 0.31, "Sc": 0.02, "In": 0.15}, "threshold_shift_V": 1.528, "largest_force_left_eV_per_angstrom": 0.307, "dopants": {"In": {"effective_coordination_number": 4.96, "oxygen_bond_angstrom": 2.114, "share_of_its_oxygens_on_Si": 0.5, "share_of_its_oxygens_on_Hf": 0.5}, "Sc": {"effective_coordination_number": 5.04, "oxygen_bond_angstrom": 2.078, "share_of_its_oxygens_on_Si": 0.45, "share_of_its_oxygens_on_Hf": 0.69}}, "Si_O_Si_bridges": 40, "oxygens_on_one_Si": 16, "O_O_bonds": 0}, "structure_from_the_learned_potentials": {"cell_angstrom": [10.5, 10.5, 29.0], "elements": "O O Si Si Si O O O Si O O Si O O Si O Si O Si Si O O O O O Si O Si O O O O Si O Si Si O O Si O O O O Si O O O O O O Si O O Si O O O O O O Si O Si O Si Si O O O Si Si O O O O O O O Hf O O Hf O Hf O Hf Hf O Hf O Hf Hf O O Hf O O O Hf O O O O O O Hf O O Hf O O Hf O O Hf O Hf O Hf O Hf Hf Hf O Hf O Hf O O O Hf O O O O O O O O O Hf O O Hf O O O O O Sc Sc O In O O Sc O In Sc Sc O Sc O O", "tags": "11100011100110011011101000011110000000100010011110101111001111101011100022111121112122111221121122212221122111211111211112212211121212112211111211111111111111111111", "positions_angstrom": [[5.076, 0.743, 11.202], [9.277, 10.047, 11.093], [0.537, 6.309, 10.922], [5.177, 0.056, 6.908], [10.236, 8.836, 7.293], [8.065, 0.122, 8.607], [2.828, 4.193, 12.032], [1.714, 10.367, 10.505], [7.515, 2.896, 11.384], [1.141, 4.42, 7.687], [4.697, 5.555, 5.727], [1.521, 3.507, 11.45], [7.827, 4.419, 10.894], [2.021, 5.082, 5.322], [1.091, 3.98, 6.121], [1.258, 10.197, 13.387], [5.287, 1.447, 12.706], [6.965, 6.523, 6.87], [9.372, 10.456, 9.561], [4.666, 3.965, 9.22], [1.182, 6.423, 9.427], [5.476, 10.496, 8.471], [7.779, 6.61, 9.275], [4.266, 1.364, 6.508], [8.49, 2.088, 6.878], [3.159, 6.142, 5.853], [2.283, 10.496, 5.537], [5.617, 1.17, 9.694], [0.509, 4.686, 11.136], [1.864, 2.467, 10.3], [4.946, 3.496, 16.699], [9.384, 10.019, 6.498], [2.674, 8.983, 6.051], [4.204, 9.258, 6.628], [2.622, 1.268, 6.521], [8.585, 3.684, 6.534], [8.774, 4.814, 7.714], [2.877, 6.382, 7.44], [1.423, 1.099, 9.527], [6.706, 0.15, 6.301], [2.934, 7.616, 5.169], [1.292, 8.655, 6.882], [2.204, 3.191, 15.179], [8.154, 0.487, 7.029], [1.854, 2.555, 5.942], [10.311, 1.272, 9.292], [3.169, 4.571, 9.261], [6.402, 2.616, 12.533], [5.185, 4.287, 10.718], [9.471, 7.399, 7.101], [4.227, 4.979, 11.824], [7.084, 4.106, 5.943], [7.136, 6.682, 12.056], [9.785, 2.966, 13.427], [7.048, 1.959, 10.108], [1.178, 7.427, 11.856], [10.009, 3.853, 5.688], [5.543, 4.683, 8.091], [4.846, 4.971, 13.335], [9.469, 6.607, 11.052], [7.998, 6.036, 10.791], [4.044, 6.547, 11.558], [2.089, 9.374, 14.505], [2.164, 1.002, 8.081], [7.475, 7.334, 13.548], [2.068, 5.464, 8.503], [0.811, 2.685, 12.724], [4.688, 2.363, 9.076], [4.009, 2.248, 13.312], [8.352, 6.4, 7.733], [6.032, 5.204, 6.617], [10.206, 9.215, 8.874], [9.435, 3.268, 22.187], [1.93, 10.128, 21.568], [9.869, 1.726, 20.276], [7.465, 6.238, 14.844], [9.032, 7.753, 13.683], [2.235, 3.305, 18.107], [3.372, 8.528, 22.016], [4.846, 6.304, 18.232], [10.319, 5.235, 19.758], [7.697, 9.647, 17.777], [10.014, 8.612, 23.831], [6.052, 3.642, 21.073], [1.96, 1.533, 23.493], [3.141, 1.492, 21.83], [5.149, 9.961, 15.536], [5.095, 5.61, 20.976], [2.665, 7.066, 16.035], [4.189, 3.31, 21.982], [8.747, 1.349, 21.982], [0.514, 0.112, 19.9], [8.926, 8.267, 17.041], [6.871, 4.684, 22.727], [5.988, 10.371, 20.827], [10.27, 3.191, 17.936], [9.826, 6.962, 21.945], [7.273, 7.675, 23.758], [5.997, 6.548, 22.806], [0.093, 8.55, 19.581], [9.94, 10.103, 21.691], [1.565, 3.484, 21.693], [2.041, 8.58, 23.646], [6.76, 1.881, 21.541], [4.695, 0.549, 17.174], [0.686, 6.854, 23.406], [1.784, 6.744, 21.708], [1.955, 1.607, 20.148], [6.107, 6.923, 19.671], [2.559, 5.07, 19.914], [1.953, 4.959, 23.716], [3.89, 4.482, 18.29], [7.8, 4.359, 20.257], [1.151, 6.009, 15.092], [6.027, 1.993, 17.773], [9.599, 0.129, 17.986], [8.78, 5.172, 21.947], [7.674, 3.195, 17.495], [0.998, 3.33, 19.636], [3.047, 8.12, 14.124], [1.191, 6.896, 19.713], [3.084, 5.104, 22.007], [0.572, 3.316, 23.387], [6.167, 8.251, 13.853], [8.443, 8.471, 22.353], [9.956, 1.351, 23.674], [3.498, 9.737, 18.454], [3.773, 8.656, 16.782], [7.218, 0.698, 16.477], [7.44, 10.265, 22.35], [9.686, 6.168, 14.824], [9.976, 5.142, 23.727], [1.153, 8.72, 15.638], [5.457, 8.32, 21.569], [7.511, 6.846, 21.296], [4.545, 6.355, 15.368], [4.002, 6.695, 23.068], [4.368, 10.452, 22.254], [9.893, 2.154, 14.839], [1.508, 7.144, 17.789], [8.729, 4.696, 18.341], [6.648, 8.842, 19.413], [5.236, 3.238, 19.267], [0.748, 10.201, 23.28], [9.587, 4.535, 13.742], [6.948, 0.76, 19.141], [3.123, 0.023, 15.028], [8.86, 2.448, 12.213], [1.668, 10.255, 18.214], [1.117, 4.194, 16.467], [6.242, 6.693, 16.429], [4.334, 0.441, 19.838], [2.182, 1.591, 13.928], [2.898, 5.149, 16.659], [5.671, 0.395, 13.876], [0.542, 9.303, 11.654], [6.34, 8.666, 16.585], [9.114, 1.801, 16.731], [0.205, 8.844, 17.419], [4.602, 7.081, 13.345], [9.643, 5.308, 16.648], [4.022, 4.123, 15.016], [7.382, 6.223, 18.249], [3.067, 8.253, 19.96]]}, "structure_after_r2SCAN": {"cell_angstrom": [10.5, 10.5, 29.0], "elements": "O O Si Si Si O O O Si O O Si O O Si O Si O Si Si O O O O O Si O Si O O O O Si O Si Si O O Si O O O O Si O O O O O O Si O O Si O O O O O O Si O Si O Si Si O O O Si Si O O O O O O O Hf O O Hf O Hf O Hf Hf O Hf O Hf Hf O O Hf O O O Hf O O O O O O Hf O O Hf O O Hf O O Hf O Hf O Hf O Hf Hf Hf O Hf O Hf O O O Hf O O O O O O O O O Hf O O Hf O O O O O Sc Sc O In O O Sc O In Sc Sc O Sc O O", "tags": "11100011100110011011101000011110000000100010011110101111001111101011100022111121112122111221121122212221122111211111211112212211121212112211111211111111111111111111", "positions_angstrom": [[5.212, 0.666, 11.126], [9.247, 9.996, 11.09], [0.657, 6.192, 10.91], [5.177, 0.056, 6.908], [10.236, 8.836, 7.293], [8.065, 0.122, 8.607], [2.866, 4.3, 11.979], [1.621, 10.228, 10.499], [7.574, 2.945, 11.373], [1.141, 4.42, 7.687], [4.697, 5.555, 5.727], [1.688, 3.461, 11.305], [7.821, 4.489, 10.898], [2.021, 5.082, 5.322], [1.091, 3.98, 6.121], [1.485, 10.025, 13.228], [5.377, 1.392, 12.593], [6.965, 6.523, 6.87], [9.384, 10.456, 9.57], [4.673, 3.941, 9.201], [1.296, 6.494, 9.447], [5.476, 10.496, 8.471], [7.802, 6.662, 9.262], [4.266, 1.364, 6.508], [8.49, 2.088, 6.878], [3.159, 6.142, 5.853], [2.283, 10.496, 5.537], [5.707, 1.174, 9.644], [0.603, 4.556, 10.886], [2.089, 2.326, 10.277], [5.477, 3.2, 16.347], [9.384, 10.019, 6.498], [2.674, 8.983, 6.051], [4.204, 9.258, 6.628], [2.622, 1.268, 6.521], [8.585, 3.684, 6.534], [8.774, 4.814, 7.714], [2.877, 6.382, 7.44], [1.455, 1.004, 9.546], [6.706, 0.15, 6.301], [2.934, 7.616, 5.169], [1.292, 8.655, 6.882], [2.498, 3.006, 15.076], [8.154, 0.487, 7.029], [1.854, 2.555, 5.942], [10.34, 1.273, 9.351], [3.165, 4.537, 9.244], [6.446, 2.623, 12.505], [5.195, 4.232, 10.701], [9.471, 7.399, 7.101], [4.288, 5.018, 11.781], [7.084, 4.106, 5.943], [7.354, 6.832, 12.025], [10.024, 3.088, 13.309], [7.123, 2.01, 10.091], [1.258, 7.193, 11.998], [10.009, 3.853, 5.688], [5.543, 4.683, 8.091], [4.956, 4.989, 13.276], [9.598, 6.563, 10.953], [8.094, 6.069, 10.736], [4.3, 6.581, 11.453], [2.48, 9.284, 14.262], [2.164, 1.002, 8.081], [8.02, 7.604, 13.388], [2.068, 5.464, 8.503], [0.96, 2.656, 12.546], [4.756, 2.348, 9.04], [4.028, 2.147, 13.102], [8.352, 6.4, 7.733], [6.032, 5.204, 6.617], [10.206, 9.215, 8.874], [10.156, 3.166, 21.862], [2.65, 10.027, 21.243], [10.572, 1.64, 19.947], [8.126, 6.475, 14.599], [9.571, 8.032, 13.347], [2.818, 3.378, 17.818], [4.093, 8.427, 21.692], [5.519, 6.185, 17.896], [11.004, 5.131, 19.513], [8.347, 9.592, 17.45], [10.734, 8.511, 23.507], [6.761, 3.545, 20.727], [2.681, 1.432, 23.168], [3.862, 1.391, 21.505], [5.411, 9.549, 15.168], [5.818, 5.52, 20.687], [3.329, 6.922, 15.678], [4.91, 3.209, 21.658], [9.467, 1.248, 21.658], [1.191, -0.002, 19.569], [9.586, 8.213, 16.614], [7.591, 4.583, 22.403], [6.71, 10.32, 20.521], [10.859, 3.188, 17.673], [10.547, 6.861, 21.621], [7.993, 7.574, 23.433], [6.718, 6.447, 22.482], [0.864, 8.384, 19.267], [10.661, 10.002, 21.367], [2.285, 3.383, 21.369], [2.762, 8.479, 23.322], [7.492, 1.8, 21.233], [5.376, 0.329, 16.832], [1.407, 6.753, 23.082], [2.504, 6.642, 21.383], [2.636, 1.506, 19.798], [6.683, 6.918, 19.402], [3.328, 5.02, 19.613], [2.673, 4.858, 23.391], [4.577, 4.373, 17.888], [8.522, 4.246, 19.947], [1.782, 5.844, 14.78], [6.658, 1.854, 17.415], [10.312, -0.022, 17.782], [9.5, 5.07, 21.623], [8.244, 3.229, 17.203], [1.62, 3.212, 19.361], [3.74, 8.301, 13.887], [1.912, 6.689, 19.393], [3.804, 5.003, 21.683], [1.292, 3.215, 23.063], [6.729, 8.532, 13.677], [9.163, 8.37, 22.028], [10.676, 1.25, 23.35], [4.186, 9.752, 18.193], [4.162, 8.546, 16.604], [8.013, 0.701, 16.259], [8.16, 10.164, 22.026], [10.363, 6.395, 14.607], [10.697, 5.041, 23.403], [1.608, 8.352, 15.264], [6.177, 8.218, 21.245], [8.212, 6.763, 20.957], [5.313, 6.79, 15.099], [4.722, 6.594, 22.743], [5.088, 10.351, 21.93], [10.275, 2.164, 14.633], [2.143, 6.806, 17.441], [9.322, 4.685, 18.046], [7.351, 8.807, 19.13], [5.93, 3.2, 18.912], [1.468, 10.1, 22.956], [10.008, 4.67, 13.618], [7.634, 0.702, 18.836], [3.276, -0.004, 14.956], [8.935, 2.598, 12.219], [2.333, 10.128, 17.918], [1.684, 4.318, 16.245], [6.93, 6.711, 16.225], [5.044, 0.503, 19.571], [2.157, 1.467, 13.822], [3.718, 5.0, 16.129], [5.796, 0.421, 13.795], [0.448, 9.097, 11.674], [6.882, 8.671, 16.39], [9.763, 1.773, 16.589], [0.876, 8.68, 17.166], [5.292, 7.1, 13.036], [10.246, 5.409, 16.372], [4.39, 3.583, 14.671], [8.04, 6.244, 18.039], [3.912, 8.181, 19.636]]}, "run_times": ["melt and quench of 2 cells with the learned potential PET-MAD, 64 runs (164 atoms): 2,433 to 5,319 s each on 4 vCPUs (AMD EPYC, Intel Xeon).", "r²SCAN relaxation, 126 runs (164 atoms): 102 to 1,076 s each on 16 vCPUs (AMD EPYC, Intel Xeon).", "HSE06 single point, 4 runs (164 atoms): 652 to 1,494 s each on 16 vCPUs (AMD EPYC, Intel Xeon)."]}